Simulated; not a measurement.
{"formula": "MgS", "space_group": "F-43m", "property": "point defect", "of": {"defect": "N on S's site"}, "method": {"name": "HSE06 supercell at one k-point, with the atoms held where r²SCAN left them after a search in PBEsol, and corrected for its size", "program": "VASP 6.6.1, with our DFT code for the band gap and the permittivities, and pydefect 0.10.1 for the correction", "known_error": "Only two deep acceptors' levels were checked, which were 0.06 and 0.13 eV deeper than measured."}, "notes": ["Only the nearest neighbours are listed, so longer bonds may be left out.", "The remaining notes are on the crystal's structure and ground state.", "The gap in r²SCAN is typically 20 to 30% too narrow, by our tests."], "caution": "Some of these results are doubtful; see the notes after them.", "structure": {"cell": {"a": 5.663}, "sites": [["Mg", "4a", 0, 0, 0], ["S", "4c", 0.25, 0.25, 0.25]], "relaxed_in": "r²SCAN", "starting_structure": "a calculated one from the Open Quantum Materials Database"}, "values": {"host_band_gap_eV": 4.53, "stable_charges": [2, 1, 0, -1], "transition_levels": [{"charges": "+2/+1", "above_valence_band_eV": 0.49, "below_conduction_band_eV": 4.04}, {"charges": "+1/0", "above_valence_band_eV": 0.7, "below_conduction_band_eV": 3.83}, {"charges": "0/-1", "above_valence_band_eV": 1.39, "below_conduction_band_eV": 3.13}]}, "ground_state": {"method": "r²SCAN", "program": "our DFT code", "energy_above_hull_meV_per_atom": 31, "magnetic_order": "none"}, "notes_on_the_results": {"notes": ["Charges from +3 to −1 were calculated, in a supercell of 54 atoms whose images lie 12.0 Å apart. There, at one mean-value k-point, away from Γ, VASP relaxed 19 defect structures with PBEsol, and then, with r²SCAN, the best at each charge that the defect held. A relaxation stops, often at its first step in the second functional, once it is predicted to gain under 4 meV more in the first or 8 meV in the second, and that gain is counted. One that runs out of steps may have up to 50 meV left. The size correction (after Kumagai and Oba) uses a static permittivity of 6.2.", "VASP then ran HSE06 on five of the defect's structures and on the perfect cell, with the atoms held. Those are the states that were stable in r²SCAN or might become so, and the hybrid hasn't tested any other charge. The valence-band top is the perfect cell's highest level, moved by r²SCAN's step from its k-point to the true top, and the gap of 4.5 eV is HSE06's by our DFT code.", "As the Fermi level rises through the gap, the defect's charge goes from +2 to +1, then 0, then −1. (+2/+1) lies 0.49 eV above the valence-band top and 4.04 eV below the conduction-band bottom. (+1/0) lies 0.70 eV above the valence-band top and 3.83 eV below the conduction-band bottom. (0/−1) lies 1.39 eV above the valence-band top and 3.13 eV below the conduction-band bottom.", "At a charge of −1, it has 4 Mg at 2.04 Å, where S had 4 Mg at 2.45 Å. At a charge of 0, with one unpaired electron and 83% of the atoms' spin on one N, it has 4 Mg at 2.16 to 2.22 Å, where S had 4 Mg at 2.45 Å. At a charge of +1, it has 1 S at 1.83 Å and 3 Mg at 2.11 Å, where S had 4 Mg at 2.45 Å (of which 1 Mg is now 3.96 Å away), and lies 1.1 Å off the site, and one S atom has moved 1.2 Å towards the defect's site. At a charge of +2, with one unpaired electron and 91% of the atoms' spin on one N and one S, it has 1 S at 1.69 Å and 3 Mg at 2.21 to 2.30 Å, where S had 4 Mg at 2.45 Å (of which 1 Mg is now 4.07 Å away), and lies 1.2 Å off the site, and one S atom has moved 1.3 Å towards the defect's site.", "Where this defect's charge is +3, +2 or +1, an atom has left its site, or a carrier lies some way off, so the defect has no clear centre. The size correction's point charge is then put at whichever of several places, among the defect's parts, makes the correction largest. One point charge describes so extended a defect only roughly, so those energies and their levels are less sure.", "The charge +1 is stable by only 0.10 eV, which is within this method's error, so it may not be stable at all. HSE06 often makes so wide a gap too narrow, by a few tenths of an eV or, in the widest, by over 2 eV, so levels may lie further from one edge or both than is given, and one just inside the true gap may be missed.", "At one or more charges, the potentials at the distant atoms, on which the correction for the supercell's size is aligned, disagree among themselves. So that correction is unusually uncertain there, and the values that it's likeliest to spoil aren't given.", "The remaining notes are on the crystal's structure and ground state.", "The crystal lies 31 meV per atom above another structure of this formula, a measured one (COD 9008672) in space group Fm-3m."]}, "run_times": {"this_property": ["Our DFT code, r²SCAN single point (2 atoms, 6×6×6 k-mesh): 3 s on 4 vCPUs (Intel Xeon Platinum 8488C).", "Our DFT code, HSE06 single point with band energies (2 atoms, 5×5×5 k-mesh, bands at 2 k-points): 6 s on 16 vCPUs (AMD EPYC).", "Our DFT code, r²SCAN single point with band energies (2 atoms, 7×7×7 k-mesh, bands at 4 k-points): 3 s on 4 vCPUs (AMD EPYC 9R45).", "Our DFT code, r²SCAN DFPT Γ-point phonons, permittivity and Born charges with their ground state (2 atoms, 6×6×6 k-mesh, further k-points of its own for the field's response): 6 s on 4 vCPUs (Intel Xeon 6975P-C).", "pydefect, finite-size charge corrections, 24 runs: 2 to 3 s each on 4 vCPUs (AMD EPYC), summing to 54 s.", "Its runs, timed or not, include those on the perfect crystal, and the semilocal search for the defect's structures."]}}